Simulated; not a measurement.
{"formula": "YHf2Ni9", "space_group": "R-3m", "property": "Bader charges", "method": {"name": "r²SCAN, with Bader's analysis of the density", "program": "our DFT code", "known_error": "In our tests on over 100 crystals, our DFT code's and VASP's mean charges of an element differed by 0.01 e in the median, and by about 0.3 e at most, in perchlorates, where our DFT code's match a calculation with all the electrons."}, "notes": ["Sites are numbered by element in the order of the structure's list, and are given only where an element's atoms differ by 0.05 e or more.", "A Bader charge is not an oxidation state: in a salt it's usually smaller, and in an alloy it also counts how the atoms share the space.", "Our own script averages the atoms' charges, and gives any maximum of the density on a bond between two like atoms of a non-metal or metalloid to those atoms.", "Electrons between the atoms, as in an electride, count as an atom's unless the density has a maximum there.", "The values leave out spin–orbit coupling."], "caution": "The crystal's structure or ground state is in some doubt; see the notes after the results.", "structure": {"cell": {"a": 4.836, "c": 23.514}, "sites": [["Y", "3a", 0, 0, 0], ["Hf", "6c", 0, 0, 0.14], ["Ni", "3b", 0, 0, 0.5], ["Ni", "6c", 0, 0, 0.3338], ["Ni", "18h", 0.1642, 0.8358, 0.2478]], "relaxed_in": "r²SCAN", "starting_structure": "a calculated one from the Alexandria database"}, "values": {"mean_charges_e": {"Y": 1.67, "Hf": 1.54, "Ni": -0.53}, "charges_of_unlike_sites_e": {"Ni1": -0.59, "Ni2": -0.36, "Ni3": -0.57}, "mean_basin_volumes_Å3": {"Y": 13.8, "Hf": 13.6, "Ni": 13.1}}, "ground_state": {"method": "r²SCAN", "program": "our DFT code", "energy_above_hull_meV_per_atom": 40, "magnetic_order": "ferromagnetic", "kind_of_order_is_decided_in_this_method": false}, "notes_on_the_results": {"notes": ["The remaining notes are on the crystal's structure and ground state.", "The magnetic order is undecided, since the lowest states are too close to rank with confidence. DFT often gives a metal weak moments that the real one lacks, so this one's may not be real."]}, "run_times": {"this_property": ["Our DFT code, r²SCAN single point with Bader charges (12 atoms, 500 k-points, spin-polarised): 42 s on 16 vCPUs (AMD EPYC)."]}}